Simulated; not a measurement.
{"formula": "YScNi", "space_group": "P2_1/m", "property": "orbital make-up of the electronic states", "method": {"name": "r²SCAN, with Löwdin's projections of the states", "program": "our DFT code", "known_error": "In our tests on 61 crystals, our DFT code and VASP agreed within 0.05 eV on a centre and 1 point on a share nine times in ten, but another choice of orbitals often changes a share by 10 to 60% of itself, and typically moves a centre by 0.1 eV, or by 0.3 for an early metal's d and 0.7 for a metal's p."}, "notes": ["Our DFT code projects the states on free atoms' orbitals, made orthogonal by Löwdin's method, and our own script averages over energy, so counts and shares are approximate.", "A shell's centre is the mean energy of the middle 80% of its filled states, over all its element's atoms, and its marks are the means around their 10% and 90% points. Its count includes its share of the bonds, so a formally empty shell has one too.", "Energies are from the Fermi level, and states are counted down to −12 eV, or −17 for Y 4d and Sc 3d. A shell may have gaps between its marks, so its centre is a mean and needn't be a level. Weight in a distant band can pull a mark far out, and the centre too.", "Densities of states are of both spins, and are converged to about 5%, except beside narrow peaks and in dips. Those at the Fermi level are averaged over about 0.1 eV, so beside a steep edge they take in its tail.", "The rest of the states lies in shells that aren't named, such as most elements' outer s, or in no orbital, as between the atoms. Most metals' empty p shells aren't projected on, so their neighbours' counts and shares take in part of that weight.", "The d shells of Y and Sc are wide enough to take in part of the neighbours' states, so their weight in the filled states and at the Fermi level can be too high."], "values": {"filled_shells": {"Y 4d": {"electrons_per_atom": 2.2, "centre_eV": -1.52, "lower_mark_eV": -3.1, "upper_mark_eV": -0.2}, "Sc 3d": {"electrons_per_atom": 1.9, "centre_eV": -1.38, "lower_mark_eV": -2.8, "upper_mark_eV": -0.2}, "Ni 3d": {"electrons_per_atom": 8.9, "centre_eV": -1.96, "lower_mark_eV": -2.4, "upper_mark_eV": -1.5}}, "states_at_the_fermi_level_per_eV_per_atom": 1.04, "mean_states_per_eV_per_atom_in_ranges_from_the_fermi_level": {"−1.5 to 0 eV": 0.79, "−0.3 to 0 eV": 1.17, "0 to 0.3 eV": 0.95, "0 to 1.5 eV": 0.97}, "shares_at_the_fermi_level_percent": {"Sc 3d": 34, "Y 4d": 33, "Ni 3d": 11, "the rest": 22}, "states_at_the_fermi_level_per_eV_per_atom_of_its_element": {"Y 4d": 1.02, "Sc 3d": 1.06, "Ni 3d": 0.34}}, "structure": {"cell": {"a": 6.738, "b": 4.665, "c": 12.127, "beta": 90.92}, "sites": [["Y", "2e", 0.0081, 0.25, 0.2848], ["Y", "2e", 0.5201, 0.25, 0.383], ["Y", "2e", 0.6162, 0.25, 0.0869], ["Sc", "2e", 0.0364, 0.25, 0.9171], ["Sc", "2e", 0.137, 0.25, 0.5508], ["Sc", "2e", 0.6476, 0.25, 0.7825], ["Ni", "2e", 0.2149, 0.25, 0.1078], ["Ni", "2e", 0.2739, 0.25, 0.757], ["Ni", "2e", 0.7613, 0.25, 0.564]], "relaxed_in": "r²SCAN", "starting_structure": "a calculated one from the Alexandria database"}, "ground_state": {"method": "r²SCAN", "program": "our DFT code", "energy_above_hull_meV_per_atom": 27, "magnetic_order": "none"}, "notes_on_the_results": {"notes": ["Within 1.5 eV of the Fermi level the density of states, per eV and atom and averaged over about 0.1 eV, is highest (1.87) at +1.30 eV. Within 1.5 eV of the Fermi level it is lowest (0.39) at +0.85 eV."]}, "run_times": {"this_property": ["Our DFT code, r²SCAN single point with density of states (18 atoms, 144 k-points, 840-point k-mesh for the density of states): 88 s on 16 vCPUs (AMD EPYC)."]}}